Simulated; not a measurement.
{"formula": "Sb2S3", "space_group": "C2/m", "property": "point defect", "of": {"defect": "Cl on S's site", "site": ["S", "4i", 0.4301, 0, 0.1468]}, "method": {"name": "r²SCAN+rVV10 supercell at one k-point, searched from several starting structures in PBEsol, corrected for its size, and set against HSE06's band edges", "program": "VASP 6.6.1, with our DFT code for the band edges and the permittivity, and pydefect 0.10.1 for the correction", "known_error": "Twenty donors' levels were 0.15 eV from measured ones on average, but the seven deeper than 0.1 eV were 0.4 off and the worst 1.4; formation energies were 0.5 eV off for Schottky and Frenkel pairs, nearly all in halides, and a like calculation of neutral oxygen vacancies was 0.8 eV off."}, "notes": ["Only the nearest neighbours are listed, so longer bonds may be left out.", "The remaining notes are on the crystal's structure and ground state.", "The gap in r²SCAN+rVV10 is typically 20 to 30% too narrow, by our tests."], "caution": "The crystal's structure or ground state is in some doubt; see the notes after the results.", "values": {"host_band_gap_eV": 1.76, "stable_charges": [1, -1], "transition_levels": [{"charges": "+1/-1", "above_valence_band_eV": 1.43, "below_conduction_band_eV": 0.34}], "formation_energy_with_fermi_level_at_valence_band_top_eV": {"+1": -0.56, "0": 1.01, "-1": 2.29}, "formation_energy_with_fermi_level_in_mid_gap_eV": 0.32, "growth_for_these_energies": {"favours_the_defect": "most", "chemical_potentials_from_elements_at_0_K_eV": {"Cl": -1.68, "S": -0.44}, "in_equilibrium_with": ["solid SbS (structure by analogy)", "solid Sb₄S₅Cl₂ from the Materials Project"]}, "capture_of_a_carrier": {"charge_before": -1, "captures": "hole", "zero_phonon_line_eV": 1.28, "relaxation_energy_eV": 0.71, "mean_phonon_energy_meV": 15, "huang_rhys_factor": 45.9, "classical_barrier_to_nonradiative_capture_eV": 0.12, "emission_peak_if_radiative_eV": 0.57, "emission_width_at_300_K_eV": 0.46}}, "structure": {"cell": {"a": 14.374, "b": 3.793, "c": 9.482, "beta": 97.82}, "sites": [["Sb", "4i", 0.0068, 0, 0.2928], ["Sb", "4i", 0.2461, 0, 0.6832], ["S", "4i", 0.1509, 0, 0.1715], ["S", "4i", 0.3533, 0, 0.5034], ["S", "4i", 0.4301, 0, 0.1468]], "relaxed_in": "r²SCAN+rVV10", "starting_structure": "a guess, made by putting other elements into another crystal's structure, and relaxing or resizing it with learned potentials"}, "ground_state": {"method": "r²SCAN+rVV10", "program": "our DFT code", "energy_above_hull_meV_per_atom": 41, "magnetic_order": "none"}, "notes_on_the_results": {"notes": ["Charges from +1 to −1 were calculated, in a supercell of 50 atoms whose images lie 9.5 Å apart. There, at one mean-value k-point, away from Γ, VASP relaxed twelve defect structures with PBEsol, and then, with r²SCAN+rVV10, the best at each charge that the defect held. A relaxation stops, often at its first step in the second functional, once it is predicted to gain under 4 meV more in the first or 8 meV in the second, and that gain is counted. One that runs out of steps may have up to 50 meV left. The size correction (after Kumagai and Oba) uses a static permittivity of 7 to 92 by axis. Of three sites it is on the one that is lowest at a charge of +1, by 0.36 and 0.44 eV in PBEsol. Its other charges were started only there, and on another site its levels may differ.", "Aligned by the mean electrostatic potential, HSE06's valence-band top lies 0.26 eV below r²SCAN+rVV10's, and its conduction-band bottom 0.16 eV above r²SCAN+rVV10's, whose gap is 1.34 eV with the supercell's settings. These values leave out spin–orbit coupling, which narrows the ground state's gap by 0.04 eV. Unless it is said below, a deep level stays put while those edges move, so its depth changes by that edge's shift.", "The level (+1/−1) takes more than one electron at once (negative U), and there the charge 0 lies 0.15 eV higher.", "At a charge of +1, it has 2 Sb at 2.71 to 2.82 Å, where S had 2 Sb at 2.51 Å. At a charge of −1, it has 1 Sb at 2.48 Å, where S had 2 Sb at 2.51 Å (of which 1 Sb is now 3.40 Å away), and lies 0.5 Å off the site.", "At a charge of −1 the defect can capture a hole from the valence-band top, which frees 1.28 eV. The atoms then move, by 8.8 amu^½ Å in mass-weighted distance, and give 0.71 eV to phonons, so the emission peaks at 0.57 eV. Of that relaxation, 0.08 eV is the correction for the cell's size, mostly for the ions' polarisation beyond it. The motion and its forces are only those within the cell. By the forces that set off that motion, the phonons' mean energy is 15 meV, and so the Huang–Rhys factor is 46. That makes the band 0.25 eV wide at half its height in the cold, and 0.46 eV at 300 K. The two states' parabolas cross 0.12 eV up, which is the classical barrier to capture without light. Any error in HSE06's gap passes into these energies. This capture is at the level (0/−1), 1.28 eV above the valence-band top and 0.48 eV below the conduction-band bottom. That isn't among the levels above, since the state at a charge of 0 misses being stable by 0.15 eV where it comes nearest. In that state, with one unpaired electron and 55% of the atoms' spin on one Sb, it has 1 Sb at 2.50 Å, where S had 2 Sb at 2.51 Å (of which 1 Sb is now 3.29 Å away), and lies 0.6 Å off the site. Stiff modes rule the phonons' mean energy, so the Huang–Rhys factor is a lower bound. In our tests in GaN, this method's emission peaks were 0.15 to 0.9 eV too low.", "Cl₂ is taken as no richer than at 1000 K and 1 bar, and all else is at 0 K. With the Fermi level less than 0.56 eV above the valence-band top its energy is below zero, so it would form until it had pushed the Fermi level back.", "The remaining notes are on the crystal's structure and ground state.", "Started from a learned potential's guess instead, DFT relaxes the crystal into another form, with space group C2/m and 24.91 Å³ per atom, which is 13 meV per atom lower.", "The crystal lies 41 meV per atom above another structure of this formula, one from the Materials Project in space group Pnma."]}, "run_times": {"this_property": ["Our DFT code, r²SCAN single point, 2 runs (10 atoms): 8 s (40 k-points) and 14 s (144 k-points) on 4 vCPUs (AMD EPYC).", "Our DFT code, r²SCAN single point with band energies (10 atoms, 40 k-points, bands at 98 k-points): 8 s on 16 vCPUs (AMD EPYC).", "Our DFT code, r²SCAN single point with band energies, 4 runs (10 atoms): from 8 s (40 k-points, bands at 10 k-points) to 21 s (80 k-points, bands at 4 k-points) on 4 vCPUs (AMD EPYC), summing to 55 s.", "Our DFT code, HSE06 single point with band energies (10 atoms, 60 k-points, bands at 6 k-points): 2.8 min on 16 vCPUs (AMD EPYC).", "Our DFT code, r²SCAN DFPT Γ-point phonons, permittivity and Born charges with their ground state (10 atoms, 108 k-points, further k-points of its own for the field's response): 50 s on 16 vCPUs (AMD EPYC).", "Our DFT code, r²SCAN DFPT Γ-point phonons with their ground state (10 atoms, 432 k-points): 79 s on 16 vCPUs (AMD EPYC).", "pydefect, finite-size charge corrections, 12 runs: 3 to 4 s each on 4 vCPUs (AMD EPYC), summing to 44 s.", "Its runs, timed or not, include those on the perfect crystal, and any on an element, but not those behind its hull of competing phases."]}}